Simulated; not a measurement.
{"formula": "La4AuIn", "space_group": "P2_1/m", "property": "Mössbauer parameters", "of": {"nucleus": "197Au"}, "method": {"name": "r²SCAN", "program": "dft", "known_error": "Those of linear gold(I) were 11 to 38% too small, and those of square-planar gold(III) up to 1.9 mm/s off, most of all where the measured one is near zero."}, "notes": ["Spin–orbit coupling is left out, which can move the gradients at and beside Au and In. In our tests it moved some heavy elements' by next to nothing, and Bi's in Bi₂Se₃ by over half.", "The line was fitted to shifts from −1.47 to +2.45 mm/s, so one outside that range may be further off."], "values": {"sites": {"Au": {"isomer_shift_mm_per_s": null, "quadrupole_splitting_mm_per_s": 3.59, "Vzz_1e21_V_per_m2": 33.2, "asymmetry": 0.32, "Vzz_axis": "along a"}}}, "structure": {"cell": {"a": 5.659, "b": 7.373, "c": 9.218, "beta": 98.93}, "sites": [["La", "2e", 0.1766, 0.25, 0.0483], ["La", "2e", 0.7905, 0.25, 0.6227], ["La", "4f", 0.323, 0.5225, 0.7262], ["Au", "2e", 0.6604, 0.25, 0.9444], ["In", "2e", 0.2265, 0.25, 0.4134]], "relaxed_in": "r²SCAN", "starting_structure": "a calculated one from the Alexandria database"}, "ground_state": {"method": "r²SCAN", "program": "dft", "energy_above_hull_meV_per_atom": 37, "magnetic_order": "none"}, "notes_on_the_results": {"notes": ["The parameters are for atoms at rest. Velocities are for the γ ray of 77.3 keV. The splitting has the sign of eQVzz, for the ground level's tabulated quadrupole moment Q of +547 mb (Stone, IAEA, INDC(NDS)-0833, 2021).", "At Au the isomer shift comes out as +6.95 mm/s.", "By Löwdin's projections in the DFT code, Au's d orbitals hold 9.53 electrons, and dxy + dx²−y² − (dxz + dyz)/2 − dz² is +0.05, with z along the axis of Vzz. These counts move charge from anions to cations, so they compare only between sites with like neighbours, and to about 0.03 electron. A positive imbalance makes Vzz more positive, but uneven p orbitals, which aren't counted, often outweigh it.", "The isomer shift is against a source in Pt, from the density at the nucleus by a straight line that is fitted to the measured shifts of 12 sites. It misses those by nearly a fifth of their range, so the shift isn't given as a value."]}, "run_times": {"this_property": ["r²SCAN single point with electric field gradients (12 atoms, 528 k-points): 6.5 min on 4 vCPUs (Intel Xeon).", "r²SCAN single point with electric field gradients on a coarser k-mesh as a check (12 atoms, 270 k-points): 2.6 min on 4 vCPUs (Intel Xeon).", "r²SCAN single point (12 atoms, 270 k-points): 21 s on 16 vCPUs (AMD EPYC).", "Together these used 42 vCPU-minutes."]}}